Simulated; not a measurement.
{"formula": "C4H7O3N", "space_group": "Pc", "property": "Bader charges", "method": {"name": "r²SCAN+rVV10, with Bader's analysis of the density", "program": "our DFT code", "known_error": "In our tests on over 100 crystals, our DFT code's and VASP's mean charges of an element differed by 0.01 e in the median, and by about 0.3 e at most, in perchlorates, where our DFT code's match a calculation with all the electrons."}, "notes": ["Sites are numbered by element in the order of the structure's list, and are given only where an element's atoms differ by 0.05 e or more.", "A Bader charge is not an oxidation state: in a salt it's usually smaller, and in an alloy it also counts how the atoms share the space.", "Our own script averages the atoms' charges, and gives any maximum of the density on a bond between two like atoms of a non-metal or metalloid to those atoms.", "The remaining notes are on the crystal's structure and ground state.", "In a crystal of molecules, the gap in r²SCAN+rVV10 was typically 35 to 45% narrower than by G₀W₀ in our tests."], "values": {"mean_charges_e": {"C": 0.81, "H": 0.27, "O": -1.26, "N": -1.36}, "charges_of_unlike_sites_e": {"C1": 1.53, "C2": 0.01, "C3": 0.01, "C4": 1.66, "H1": 0.06, "H2": 0.07, "H3": 0.05, "H4": 0.06, "H5": 0.5, "H6": 0.65, "H7": 0.51}, "mean_basin_volumes_Å3": {"C": 6.9, "H": 4.8, "O": 17.3, "N": 17.4}}, "structure": {"cell": {"a": 5.614, "b": 5.093, "c": 9.386, "beta": 91.35}, "sites": [["C", "2a", 0, 0.0358, 0], ["C", "2a", 0.1787, 0.1785, 0.4769], ["C", "2a", 0.3482, 0.2265, 0.6021], ["C", "2a", 0.5084, 0.4552, 0.5728], ["H", "2a", 0.0796, 0.3585, 0.4518], ["H", "2a", 0.2524, 0.2734, 0.6993], ["H", "2a", 0.2772, 0.1329, 0.3809], ["H", "2a", 0.457, 0.0536, 0.6264], ["H", "2a", 0.7349, 0.236, 0.8978], ["H", "2a", 0.7976, 0.3715, 0.1373], ["H", "2a", 0.9115, 0.0387, 0.7881], ["O", "2a", 0.4654, 0.3831, 0.9793], ["O", "2a", 0.6987, 0.4653, 0.6581], ["O", "2a", 0.9674, 0.132, 0.1212], ["N", "2a", 0.876, 0.1131, 0.886]], "relaxed_in": "r²SCAN+rVV10", "starting_structure": "a measured one from the Crystallography Open Database"}, "ground_state": {"method": "r²SCAN+rVV10", "program": "our DFT code", "energy_above_hull_meV_per_atom": 105, "magnetic_order": "none"}, "notes_on_the_results": {"notes": ["The basins leave out 3% of the cell, where the density is under 0.001 electrons per bohr³."]}, "run_times": {"this_property": ["Our DFT code, r²SCAN+rVV10 single point with Bader charges (30 atoms, 150 k-points): 17 s on 16 vCPUs (AMD EPYC)."]}}